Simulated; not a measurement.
{"formula": "Ca3BiRu4O14", "space_group": "R-3m", "property": "Mössbauer parameters", "of": {"nucleus": "99Ru"}, "method": {"name": "r²SCAN", "program": "dft", "known_error": "In our tests its isomer shifts missed 11 measured ones by 0.06 mm/s on average, of a range of 1.9."}, "notes": ["The parameters are for atoms at rest. Velocities are for the γ ray of 89.4 keV. The coupling is eQVzz, for the excited level's tabulated quadrupole moment Q of +231 mb (Stone, IAEA, INDC(NDS)-0833, 2021). A site's number counts its element's sites in the structure's order.", "The hyperfine field rests on the calculated magnetic order, leaves out its orbital and dipolar parts, which can be as large, and isn't given as a value. In our tests on two oxides, with parallel spins, it was 0.9 and 2.9 times the measured one.", "The isomer shift is against Ru metal, from the density at the nucleus by a straight line that is fitted to the measured shifts of 11 sites. Four of those are complex ions, which we calculated in salts of our own choice. We haven't compared this nucleus's calculated couplings with measured ones.", "Spin–orbit coupling is left out, which can move the gradients at and beside Bi. In our tests it moved some heavy elements' by next to nothing, and Bi's in Bi₂Se₃ by over half.", "The gradients are those of the magnetic state, whose order, uneven filling of the orbitals or slight distortion can give a site a gradient or an asymmetry that the structure's symmetry forbids.", "The gradient at Ru depends on how its open d shell is filled, which spin–orbit coupling, left out here, can change. In our tests on four salts of Fe with nearly degenerate d orbitals, the splittings were mostly 1.6 to 3 times too large.", "A range runs over a site's atoms, which the magnetic state makes differ.", "The remaining notes are on the crystal's structure and ground state.", "With spin–orbit coupling a gap in r²SCAN is usually too narrow, so it needn't be nearer the real one than the gap without.", "The magnetic orders were compared without spin–orbit coupling, which is strong on Ru, and can change which is lowest.", "r²SCAN can choose the wrong magnetic order, or give one to a crystal that really has none."], "caution": "The crystal's structure or ground state is in some doubt; see the notes after the results.", "structure": {"cell": {"a": 7.201, "c": 17.653}, "sites": [["Ca", "9d", 0.5, 0, 0.5], ["Bi", "3a", 0, 0, 0], ["Ru", "3b", 0, 0, 0.5], ["Ru", "9e", 0.5, 0, 0], ["O", "6c", 0, 0, 0.1225], ["O", "18h", 0.1314, 0.8686, 0.4403], ["O", "18h", 0.1372, 0.8628, 0.6888]], "relaxed_in": "r²SCAN", "starting_structure": "a guess, made by putting other elements into another crystal's structure, and relaxing or resizing it with learned potentials"}, "values": {"sites": {"Ru1": {"isomer_shift_mm_per_s": 0.0, "quadrupole_coupling_mm_per_s": 0.2, "Vzz_1e21_V_per_m2": 2.61, "asymmetry": 0.23, "Vzz_axis": "at 52° to its shortest bond (to O)", "contact_hyperfine_field_T": null}, "Ru2": {"isomer_shift_mm_per_s": -0.09, "quadrupole_coupling_mm_per_s": {"from": 0.85, "to": 0.87}, "Vzz_1e21_V_per_m2": {"from": 10.9, "to": 11.3}, "asymmetry": {"from": 0.07, "to": 0.14}, "Vzz_axis": "along c", "contact_hyperfine_field_T": null}}, "mean_isomer_shift_mm_per_s": -0.07}, "ground_state": {"method": "r²SCAN", "program": "dft", "energy_above_hull_meV_per_atom": 0, "magnetic_order": "antiferromagnetic"}, "notes_on_the_results": {"notes": ["At Ru1 the calculation gives a contact hyperfine field of size 45.4 T.", "At Ru2 the calculation gives a contact hyperfine field of size 35.6 T.", "By Löwdin's projections, Ru1's d orbitals hold 5.97 electrons, and dxy + dx²−y² − (dxz + dyz)/2 − dz² is 0.00, with z along the axis of Vzz; Ru2's d orbitals hold 6.08 electrons, and dxy + dx²−y² − (dxz + dyz)/2 − dz² is +0.36, with z along the axis of Vzz. These counts move charge from anions to cations, so they compare only between sites with like neighbours, and to about 0.03 electron. A positive imbalance makes Vzz more positive, but uneven p orbitals, which aren't counted, often outweigh it.", "The remaining notes are on the crystal's structure and ground state.", "In its magnetic order, a distortion shifts atoms by up to 0.05 Å, which is averaged out in the structure that is given.", "Without a U, the gap in r²SCAN of a compound with moments on an open d shell can be several times too narrow."]}, "run_times": {"this_property": ["r²SCAN single point with electric field gradients (44 atoms, 72 k-points, spin-polarised): 2.3 min on 16 vCPUs (AMD EPYC).", "r²SCAN single point (44 atoms, 72 k-points, spin-polarised): 2.9 min on 16 vCPUs (AMD EPYC).", "Together these used 82 vCPU-minutes."]}}